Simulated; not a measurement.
{"step": "Ni(tmeda)Cl2* → Ni(CH3N(CH3)CH2CHN(CH3)CH3)Cl2* + H*", "covered_by": "H*, 18 in the cell, or 11.0 a nm²", "abbreviations": {"tmeda": "tetramethylethylenediamine, C6H16N2"}, "face": "NiAl(110)", "about": "Part of a network of reactions for the thermal atomic layer deposition of NiAl on itself. The slab was cut from the crystal at rev-vdW-DF2's lattice (a = 2.881 Å), and is 6.2 Å thick, with its lowest 50% of atoms held and Al and Ni outermost. In rev-vdW-DF2 it had the lowest surface energy of 8 endings of 5 low-index faces that aren't polar, each in its smallest cell, at chemical potentials midway between those of the film's equilibria with its two neighbouring solids. In rev-vdW-DF2's tests of this slab with Cl, CO and an adatom, a finer k-mesh than the energies' moved an energy of adsorption by up to 0.02 eV (1.2%), a wider cell (where the site was the same) by 0.01 eV (1.1%), and more held layers by 0.04 eV (2.9%), where the percentages are of those energies' mean size.", "method": "Plane-wave PAW DFT in our DFT code. rev-vdW-DF2 made the structures and vibrations, from starts that learned potentials proposed, and r²SCAN+rVV10, optB88-vdW and RPBE are single points on those structures. optB88-vdW is close kin to rev-vdW-DF2, so their agreement shows little. RPBE has no dispersion, so it binds large fragments too weakly, to the slab and to each other. A star marks what is adsorbed. Energies are electronic, with no zero-point energy unless they say so. PET-MAD ran with D3 dispersion. The slab is Al56Ni56, with its lowest 56 atoms held, in a cell of 1.64 nm² by 25 Å, with a dipole correction. Its k-mesh is 2×2 shifted for structures and 3×3 for energies, which are extrapolated from a Gaussian smearing of 0.2 eV. Each energy had a search for lower electronic states. rev-vdW-DF2's also tested for a magnet, and the other methods have spin only where it found one. In a bond or a structure the slab's atoms are marked (s) and the layer's (l), and z is from the slab's highest atom under the layer alone. Atoms count as bonded within 1.22 times the sum of their covalent radii plus 0.1 Å, and hollows of different stacking aren't told apart. Wavenumbers are with the slab held still, so by the reduced mass the stretch of a bond to one of its atoms is too low, by up to about half where that atom is much the lighter. The layer is held still too, so the stretch of a heavy atom's bond to one of its light atoms can be several times too low. The layer's copies are spectators, and whatever the equation names is added to them. Every structure has that same count, which stay whole on the slab but are arranged anew, and its energy is taken against the layer alone, as its own search arranged it, which needn't be the lowest way. What is added can squeeze the spectators into the rest of a small cell, which can cost more than on a wide face at this coverage. Only a metal atom that is added, bare or in a complex, may bond to spectators, and not if one of its ligands is their like. Any other bond to one counts as another species, and so as another step. Whether such a layer would form, or last at a process's temperature, isn't tested here. Each reactant and product is at its lowest found, in a cell of its own with the whole layer. But Ni(tmeda)Cl2* was sought by landing the free molecule, so a lower form may lie behind a barrier. A path may pass through such a form, and the values still count from the given one.", "the_layer_alone_in_rev-vdW-DF2": {"copies_by_their_bonds": {"H to 1 Al and 2 Ni": 13, "H to 1 Al and 1 Ni": 3, "H to 2 Al and 1 Ni": 2}}, "search": "The learned potential PET-MAD began 18 scans and 40 guesses with the bonds half made, tried tops in 64 further arrangements of the spectators, and refined the lowest. DFT tried 3 of its lowest paths, and a lower one may exist. Moves between sites, of the spectators too, are taken to be faster than the step.", "known_errors": ["Against 15 barriers of small molecules on Ru, Rh, Ir and NiAl, derived from measurements (three are those of functionals that match molecular beams, one of them RPBE), the mean absolute error was 0.41 eV (46% of the mean size) in rev-vdW-DF2, 0.50 (55%) in r²SCAN+rVV10, 0.35 (39%) in optB88-vdW and 0.16 (18%) in RPBE. On average rev-vdW-DF2 put the 7 from the gas 0.56 eV (77%) too low, the 5 splittings on the surface 0.29 eV (31%) too low and the 3 recombinations 0.28 eV (22%) too high. In rev-vdW-DF2, 29 differences between them of over 0.2 eV (0.87 on average) were 58% off, and 86% had the right sign. So rev-vdW-DF2 missed our pass mark (0.2 eV and 25%, with differences under 50% off and 85% right in sign). RPBE met it. Trends between faces are barely tested. No measured case had a halogen, a precursor or a large ligand, or was on Mo or a silicide.", "In all 26 whole reactions that were checked against tabulated enthalpies (of metal halides, carbonyls and RuO₄), all four methods put the way from the gaseous precursor to the film too far uphill, by a mean 1.6 to 1.9 eV a molecule (47% to 57% of the mean size). Their spread doesn't show this error, and how it's shared among the steps is unknown.", "That check is of clean faces. Among spectators only two values were checked, water's binding among O on Ru and CO's barrier to burning among O on Rh (with 0.44 of a layer, against the measured 0.5), and the mean absolute error was 0.18 eV (20% of the mean size) in rev-vdW-DF2, 0.33 (37%) in r²SCAN+rVV10, 0.18 (21%) in optB88-vdW and 0.27 (30%) in RPBE. These are too few for a pass.", "A lower arrangement may exist. A fragment that is no step's reactant has seldom had such a start.", "Of 161 random states and tops on covered faces, a search twice as long from another seed found one lower by over 0.1 eV for 29 (18%), by 1.12 eV at most, and only a higher one for 25. It found one for 1 of the 2 that had none.", "In 14 random cases with no spin in the narrower cells, VASP's r²SCAN+rVV10 gave the saddles' heights over their two ends within 0.008 eV of this program's on average (1.0% of their mean size), and 0.04 eV at worst."], "outcome": "The top is a saddle that was converged on DFT's forces, with a negative curvature along its mode. DFT relaxations from its two sides gave the structures before and after it. Those could stop at 0.05 eV/Å, so either may be a shelf and no true minimum.", "top_above_the_reactants_eV": {"covered": {"rev-vdW-DF2": 2.7, "r²SCAN+rVV10": 3.04, "optB88-vdW": 2.74, "RPBE": 3.04, "range": "0.34 eV, 12% of their mean size (0.34 eV without RPBE)"}, "clean": {"rev-vdW-DF2": 2.16, "r²SCAN+rVV10": 2.26, "optB88-vdW": 2.28, "RPBE": 2.63}}, "top_above_the_free_molecule_eV": {"covered": {"rev-vdW-DF2": 0.9, "r²SCAN+rVV10": 1.44, "optB88-vdW": 0.67, "RPBE": 2.91, "range": "2.24 eV, 151% of their mean size (0.77 eV without RPBE)", "signs": "agree"}, "clean": {"rev-vdW-DF2": 0.55, "r²SCAN+rVV10": 0.82, "optB88-vdW": 0.51, "RPBE": 2.55}}, "rise_of_the_top_from_the_clean_face_eV": {"rev-vdW-DF2": 0.35, "r²SCAN+rVV10": 0.62, "optB88-vdW": 0.16, "RPBE": 0.36, "range": "0.46 eV, 123% of their mean size (0.46 eV without RPBE)", "signs": "agree"}, "rates": {"about": "By transition-state theory, at kT/h over the highest in free energy of the top and the two sides, with no tunnelling, diffusion or count of equivalent paths. Where two fragments meet, a constant is per site, and is to be multiplied by both coverages. The adsorbate's atoms vibrate harmonically on a rigid slab, with imaginary modes and those under 50 cm⁻¹ raised to that, which understates the entropy of what is loosely bound. They leave out the layer's own vibrations and the entropy of its arrangements. The products apart have no energy here, so no rise to them is counted.", "°C": [200, 300, 400], "forward": {"rev-vdW-DF2_zero_point_change_to_the_top_eV": -0.24, "rev-vdW-DF2_prefactor_over_the_top_at_300_°C_per_s": "2.2e+12", "log10_rate_constant_per_s": {"rev-vdW-DF2": [-14.0, -9.3, -6.0], "r²SCAN+rVV10": [-17.6, -12.3, -8.6], "optB88-vdW": [-14.4, -9.6, -6.3], "RPBE": [-17.6, -12.3, -8.6], "range": [3.6, 3.0, 2.6], "range_without_RPBE": [3.6, 3.0, 2.6]}}, "from_the_gas": {"about": "Of an ideal gas that is trapped at every collision, and then either leaves or takes this step, on 15 sites a nm². It assumes a free way to where the path begins, which may be a ready hole in the layer, so the real chance may be orders of magnitude lower.", "collisions_per_site_and_s_at_10_Pa": [5200.0, 4700.0, 4300.0], "log10_chance_per_collision_if_the_way_in_is_free": {"rev-vdW-DF2": [-12.5, -11.0, -9.9], "r²SCAN+rVV10": [-18.2, -15.7, -13.9], "optB88-vdW": [-10.0, -9.0, -8.2], "RPBE": [-33.9, -28.7, -25.0], "range": [23.9, 19.7, 16.8], "range_without_RPBE": [8.2, 6.7, 5.7]}}}, "in_rev-vdW-DF2": {"apart": {"Ni(tmeda)Cl2*": "Cl to 1 Al (×2); Ni to a spectator's H", "H*": "H to 1 Al and 2 Ni"}, "along_the_path": {"before": {"eV_against_the_top_on_the_structures_mesh": -2.27, "parting_C14–H16_Å": 1.1, "bonded": "Cl to 1 Al (×2)"}, "top": {"eV_against_the_top_on_the_structures_mesh": 0.0, "parting_C14–H16_Å": 1.93, "bonded": "H to 1 Ni; Cl to 1 Al (×2)"}, "after": {"eV_against_the_top_on_the_structures_mesh": -0.6, "parting_C14–H16_Å": 3.91, "bonded": "H to 2 Al and 1 Ni; Cl to 1 Al (×2)"}}, "at_the_top": {"bonds_to_the_slab_Å": {"H16–Ni(s)": [1.73], "Cl26–Al(s)": [2.4], "Cl27–Al(s)": [2.41]}, "own_bonds_Å": {"Ni1–N6": 2.1, "C2–N6": 1.48, "N6–C7": 1.49, "N6–C11": 1.51, "C11–C14": 1.49, "Ni1–N17": 2.0, "C14–N17": 1.45, "N17–C18": 1.5, "N17–C22": 1.48, "Ni1–Cl26": 2.29, "Ni1–Cl27": 2.24}, "bader_charge_e": -0.84, "bader_charges_e": {"Ni1": 0.69, "C2": 0.29, "N6": -0.9, "C7": 0.3, "C11": 0.28, "C14": 0.21, "N17": -0.95, "C18": 0.28, "C22": 0.29, "Cl26": -0.71, "Cl27": -0.69}, "work_function_eV": {"the_layer_alone": 4.53, "with_it": 3.49}, "moment_of_the_cell_μB": 0.37, "wavenumbers_cm-1": "778i 48 56 62 78 88 107 137 155 157 174 179 186 197 200 215 231 247 253 268 276 291 312 321 371 430 444 470 486 510 616 716 731 777 831 870 927 947 971 981 1004 1047 1064 1073 1103 1130 1146 1158 1210 1212 1238 1305 1307 1373 1380 1404 1407 1418 1419 1424 1430 1439 1441 1445 1462 1465 2877 2898 2917 2922 2932 2959 3007 3013 3018 3018 3037 3056 3065 3072 3116", "to_the_nearest_spectators_Å": ["H25–H(l) 1.97", "H25–H(l) 2.23", "H16–H(l) 2.32"], "structure_Å": "Ni1 0.00 0.00 2.92; C2 -3.02 -0.22 2.92; H3 -3.10 0.44 2.05; H4 -3.97 -0.16 3.48; H5 -2.86 -1.25 2.58; N6 -1.90 0.23 3.78; C7 -1.99 -0.58 5.02; H8 -1.92 -1.64 4.74; H9 -1.17 -0.35 5.71; H10 -2.95 -0.41 5.53; C11 -2.07 1.71 4.01; H12 -3.06 2.05 3.67; H13 -2.04 1.88 5.11; C14 -0.99 2.44 3.28; H15 -1.01 3.54 3.29; H16 -1.61 2.61 1.46; N17 0.30 1.86 3.58; C18 0.63 1.71 5.04; H19 1.56 1.13 5.13; H20 0.77 2.71 5.49; H21 -0.16 1.19 5.58; C22 1.42 2.68 3.04; H23 2.37 2.25 3.35; H24 1.32 3.71 3.41; H25 1.38 2.68 1.95; Cl26 -0.37 -2.19 2.36; Cl27 2.16 -0.35 2.41; Ni(s) -2.60 3.38 0.27; Al(s) -0.05 -2.26 -0.02; Al(s) 2.27 -0.58 0.01; H(l) 0.89 1.46 0.48; H(l) 0.23 4.27 0.89; H(l) -2.47 4.73 1.14"}}, "notes": ["Each method takes the free molecule at its own lowest spin, with 0 unpaired electrons in rev-vdW-DF2, but 2 in r²SCAN+rVV10 and 2 in RPBE. On the surface they all began from rev-vdW-DF2's spin, so one that favours another may bind it too weakly, by up to several tenths of an eV."], "notes_on_the_results": {"doubts": ["The top, with the layer, moves an atom of the slab by about 0.76 Å, so it doesn't simply lie on the face as that was cut."]}, "run_times": ["a search for a fragment's layers with the learned potential PET-MAD (151 atoms): 2,914 s on 16 vCPUs (AMD EPYC).", "anneals by molecular dynamics, and relaxations with a learned potential, and not DFT (130 atoms): 34 s on one shared H100.", "relaxations with a learned potential, and not DFT (130 atoms): 1 s on one shared H100.", "rev-vdW-DF2 relaxation of a slab in our DFT code, 5 runs (130 atoms): 80 to 413 s each on 16 vCPUs (AMD EPYC, Intel Xeon).", "rev-vdW-DF2 single point on a slab in our DFT code, with a search for lower electronic states, 4 runs (130 to 157 atoms): 52 to 1,575 s each on 16 vCPUs (AMD EPYC, Intel Xeon).", "a search for a fragment's poses with the learned potential PET-MAD (139 atoms): 612 s on 16 vCPUs (AMD EPYC).", "a search for a step's saddles with the learned potential PET-MAD, 2 runs (139 to 157 atoms): 3,348 to 3,476 s each on 16 vCPUs (AMD EPYC, Intel Xeon).", "a search for a fragment's poses among spectators with the learned potential PET-MAD (157 atoms): 668 s on 16 vCPUs (AMD EPYC).", "rev-vdW-DF2 search for a saddle and its ends in our DFT code, with the learned potential PET-MAD choosing the steps (157 atoms): 3,288 s on 16 vCPUs (AMD EPYC).", "r²SCAN+rVV10 single point on a slab in our DFT code, with a search for lower electronic states (130 atoms): 376 s on 16 vCPUs (Intel Xeon).", "optB88-vdW single point on a slab in our DFT code, with a search for lower electronic states (130 atoms): 109 s on 16 vCPUs (Intel Xeon).", "RPBE single point on a slab in our DFT code, with a search for lower electronic states (130 atoms): 45 s on 16 vCPUs (AMD EPYC).", "r²SCAN+rVV10 single point on a slab in our DFT code, with a search for lower electronic states (157 atoms): 270 s on 32 vCPUs (AMD EPYC).", "optB88-vdW single point on a slab in our DFT code, with a search for lower electronic states (157 atoms): 410 s on 32 vCPUs (Intel Xeon).", "RPBE single point on a slab in our DFT code, with a search for lower electronic states (157 atoms): 169 s on 32 vCPUs (AMD EPYC).", "rev-vdW-DF2 force constants of an adsorbate by finite differences in our DFT code, 5 runs (157 atoms): 712 to 3,038 s each on 16 vCPUs (AMD EPYC, Intel Xeon)."]}